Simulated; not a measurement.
{"formula": "WIr2Zn", "space_group": "P4/mmm", "property": "plasma frequency and Fermi velocity", "method": {"name": "r²SCAN", "program": "The DFT code and BoltzTraP2 26.3.1", "known_error": "In our tests on 28 metals, its plasma frequencies missed the measured ones by 13% in the median and were mostly too high, most of all in the magnets Fe and FeSn, at 1.7 and 2.6 times the measured."}, "notes": ["BoltzTraP2 interpolated the bands from 315 irreducible k-points. The sums over the Fermi surface are at 300 K, without spin–orbit coupling. The plasma frequency is Drude's, unscreened. All electrons are taken to have one mean free path λ, which isn't calculated. Correlations that make electrons heavier are left out."], "structure": {"cell": {"a": 2.825, "c": 7.157}, "sites": [["W", "1a", 0, 0, 0], ["Ir", "2h", 0.5, 0.5, 0.2542], ["Zn", "1b", 0, 0, 0.5]], "relaxed_in": "r²SCAN", "starting_structure": "a calculated one from the Alexandria database"}, "values": {"plasma_frequency_eV": 6.87, "rms_fermi_velocity_1e5_m_per_s": 7.8, "resistivity_times_mean_free_path_1e-16_ohm_m2": 8.53, "lowest_plasma_frequency_eV": 6.33, "highest_plasma_frequency_eV": 7.12, "resistivity_times_mean_free_path_along_best_axis_1e-16_ohm_m2": 7.85, "resistivity_times_mean_free_path_along_worst_axis_1e-16_ohm_m2": 10.3}, "ground_state": {"method": "r²SCAN", "program": "dft", "energy_above_hull_meV_per_atom": 0, "magnetic_order": "none"}, "notes_on_the_results": {"notes": ["The plasma frequency is 7.12 eV in the ab plane and 6.33 along c, with a root mean square of 6.87. On their own k-mesh, these sums have 0.42 states per eV and atom at the Fermi level.", "The resistivity times λ is 7.85 × 10⁻¹⁶ Ω m² in the ab plane and 10.3 along c, with a harmonic mean of 8.53."]}, "run_times": {"this_property": ["r²SCAN single point with band energies, 3 runs (4 atoms, 768 k-points): from 11 s (bands at 135 k-points) to 16 s (bands at 315 k-points) on 4 vCPUs (AMD EPYC), summing to 38 s.", "BoltzTraP2, band interpolation and Boltzmann transport, 2 runs (4 atoms): 13 s (6 bands, 135 irreducible k-points) and 20 s (7 bands, 315 irreducible k-points) on 4 vCPUs (AMD EPYC).", "Together these used 4.7 vCPU-minutes."]}}